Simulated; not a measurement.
{"formula": "Y2O2S", "space_group": "P-3m1", "property": "infrared spectrum", "method": {"name": "r²SCAN, from the harmonic vibrations at Γ and the Born charges", "program": "dft", "known_error": "In our tests of r²SCAN on 200 measured infrared and Raman lines of 41 crystals, half of the frequencies were within 1.6% and nine in ten within 7%, soft ones worst, but no intensity was compared with a measurement."}, "notes": ["By symmetry, the optical modes are 2A1g + 2Eg, seen in Raman spectra alone; and 2A2u + 2Eu, seen in infrared spectra alone.", "Only a few kinds of bond are examined in naming a mode's motion, so it may also stretch others.", "The lines are at their harmonic, transverse frequencies. Stability away from Γ wasn't calculated. Intensities are areas, averaged over directions and for a mole of the formula as it's written. A relative one has the largest as 100, and is null where symmetry forbids the line. Brackets give the direction of the field that is absorbed. Only the main shares of the kinetic energy are given.", "The remaining notes are on the crystal's structure and ground state.", "The gap in r²SCAN is typically 20 to 30% too narrow, by our tests."], "values": {"infrared_active_lines": 4, "strongest_line_cm-1": 374, "its_intensity_km_per_mol": 1997, "total_intensity_km_per_mol": 3918, "highest_polar_longitudinal_frequency_cm-1": 570, "lines": [{"frequency_cm-1": 141, "symmetry": "Eg", "relative_intensity": null, "raman_active": true, "kinetic_energy": "Y 96%"}, {"frequency_cm-1": 209, "symmetry": "Eu (⊥ c)", "relative_intensity": 28, "raman_active": false, "kinetic_energy": "S 86%"}, {"frequency_cm-1": 255, "symmetry": "A1g", "relative_intensity": null, "raman_active": true, "kinetic_energy": "Y 97%"}, {"frequency_cm-1": 256, "symmetry": "A2u (∥ c)", "relative_intensity": 37, "raman_active": false, "kinetic_energy": "S 70%, Y 22%"}, {"frequency_cm-1": 374, "symmetry": "Eu (⊥ c)", "relative_intensity": 100, "raman_active": false, "kinetic_energy": "O 87%", "motion": "stretches Y–O"}, {"frequency_cm-1": 437, "symmetry": "Eg", "relative_intensity": null, "raman_active": true, "kinetic_energy": "O 96%", "motion": "stretches Y–O"}, {"frequency_cm-1": 443, "symmetry": "A2u (∥ c)", "relative_intensity": 31, "raman_active": false, "kinetic_energy": "O 79%, S 17%", "motion": "stretches Y–O"}, {"frequency_cm-1": 470, "symmetry": "A1g", "relative_intensity": null, "raman_active": true, "kinetic_energy": "O 97%", "motion": "stretches Y–O"}]}, "structure": {"cell": {"a": 3.792, "c": 6.6}, "sites": [["Y", "2d", "1/3", "2/3", 0.2831], ["O", "2d", "1/3", "2/3", 0.6292], ["S", "1a", 0, 0, 0]], "relaxed_in": "r²SCAN", "starting_structure": "a calculated one from the Materials Project"}, "ground_state": {"method": "r²SCAN", "program": "dft", "energy_above_hull_meV_per_atom": 0, "magnetic_order": "none"}, "notes_on_the_results": {"notes": ["The Born charges, as means over directions and each element's atoms, are 3.75 for Y, −2.64 for O and −2.22 for S."]}, "run_times": {"this_property": ["r²SCAN DFPT Γ-point phonons, permittivity and Born charges with their ground state (5 atoms, 144 k-points, further k-points of its own for the field's response): 19 s on 4 vCPUs (AMD EPYC)."]}}